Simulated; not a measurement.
{"formula": "Rh2NiSb", "space_group": "Pmmn", "property": "Bader charges", "method": {"name": "r²SCAN, with Bader's analysis of the density", "program": "our DFT code", "known_error": "In our tests on over 100 crystals, our DFT code's and VASP's mean charges of an element differed by 0.01 e in the median, and by about 0.3 e at most, in perchlorates, where our DFT code's match a calculation with all the electrons."}, "notes": ["A Bader charge is not an oxidation state: in a salt it's usually smaller, and in an alloy it also counts how the atoms share the space.", "Our own script averages the atoms' charges, and gives any maximum of the density on a bond between two like atoms of a non-metal or metalloid to those atoms.", "Electrons between the atoms, as in an electride, count as an atom's unless the density has a maximum there.", "The values leave out spin–orbit coupling.", "The remaining notes are on the crystal's structure and ground state.", "r²SCAN can give a metal moments that are too large, or that the real one lacks, and can choose the wrong order."], "caution": "The crystal's structure or ground state is in some doubt; see the notes after the results.", "structure": {"origin_choice": 2, "cell": {"a": 4.425, "b": 5.716, "c": 4.565}, "sites": [["Rh", "4e", 0.25, 0.5035, 0.2049], ["Ni", "2a", 0.25, 0.25, 0.7138], ["Sb", "2b", 0.25, 0.75, 0.7035]], "relaxed_in": "r²SCAN", "starting_structure": "a calculated one from the Alexandria database"}, "values": {"mean_charges_e": {"Rh": -0.42, "Ni": 0.21, "Sb": 0.62}, "mean_basin_volumes_Å3": {"Rh": 15.5, "Ni": 11.0, "Sb": 15.7}}, "ground_state": {"method": "r²SCAN", "program": "our DFT code", "energy_above_hull_meV_per_atom": 53, "magnetic_order": "ferromagnetic", "kind_of_order_is_decided_in_this_method": false}, "notes_on_the_results": {"notes": ["The remaining notes are on the crystal's structure and ground state.", "Another structure of this formula, one from Alexandria in space group I4/mmm, lies 29 meV per atom below the crystal.", "The magnetic order is undecided, since the lowest states are too close to rank with confidence."]}, "run_times": {"this_property": ["Our DFT code, r²SCAN single point with Bader charges (8 atoms, 756 k-points, spin-polarised): 24 s on 16 vCPUs (AMD EPYC)."]}}